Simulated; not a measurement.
{"material": "amorphous Al₅₃P₂₆Na₂₁ oxide", "family": "silicate glasses and oxynitrides", "design": {"base": "Al", "second": "Na", "second_percent": 21, "third": "P", "third_percent": 26, "fourth": null, "fourth_percent": 0, "nitrogen": 0}, "nominal_atomic_percent": {"Al": 20.78, "Na": 8.24, "O": 60.78, "P": 10.2}, "method": "One cell of this glass, which learned potentials quenched from the melt and DFT then relaxed. One cell's values scatter about the glass's. Springs kept the hot anions from pairing. So fast a quench leaves more disorder than a real glass has, and the composition may really crystallise or unmix. VASP then calculated the cells in r²SCAN+rVV10 at one k-point, without spin. A cell counts as relaxed if no force is over 0.15 eV/Å. A learned potential proposes how the ions follow a strain or a field, and directions in which it slides are pinned. That can leave one cell's modulus a fifth too high. The moduli are Voigt's averages, an upper bound. Neighbours are counted within 1.32 times the cation's usual distance to its three nearest anions, and their means are over the cations. The mean bond length averages each kind of bond's median. The formation energy is from the elements' crystals and molecules, whose runs had their own cutoff and k-meshes, with no correction. The electrons' responses are plain r²SCAN's. The spectrum is of independent electrons on a finer mesh, with the empty bands raised by HSE06's shift. Tauc's line is fitted where α is 30,000 to 200,000 per cm, and no gap is given where it ends well below the cells' lowest transitions. The index is at 633 nm, from ε∞ in a finite field, with that spectrum's dispersion.", "check_against_measurements": {"summary": "Against measurements on dense films and bulk glasses of oxides and oxynitrides, this method's mean error, and its root-mean-square error in a change, were: density 1% low and 5% (45 cases); Young's modulus 18% low and 21% (29 cases); index 1% high and 3% (34 cases); dielectric constant κ 3% low and 37% (76 cases); Tauc gap 13% low and 23% (31 cases, and 1 with no value). Over amorphous materials of all sorts, they were 1% high and 2% for 50 bond lengths, and 1% high and 13% for 53 coordination numbers. No formation energy or thermal conductivity was compared.", "properties": {"density": {"bar": "met", "least_change_taken_as_resolved": "12%"}, "Young's modulus": {"bar": "missed, with an error in a change of 21% (23% among films), against a bar of 11% and 64% for predicting no change", "least_change_taken_as_resolved": "26%"}, "refractive index": {"bar": "missed, with an error in a change of 4.1% among films, against a bar of 3.5% and 19% for predicting no change", "least_change_taken_as_resolved": "7%"}, "dielectric constant κ": {"bar": "missed, with an error in a change of 37% (45% among films), against a bar of 15% and 90% for predicting no change", "least_change_taken_as_resolved": "45%"}, "Tauc gap": {"bar": "missed, with an error in a change of 23%, against a bar of 9% and 39% for predicting no change", "least_change_taken_as_resolved": "26%"}, "mean bond length": {"bar": "missed, with an error in a change of 2.7% among films, against a bar of 2% and 22% for predicting no change", "least_change_taken_as_resolved": "4%"}, "mean coordination number": {"bar": "missed, with an error in a change of 13% (15% among films), against a bar of 10% and 69% for predicting no change", "least_change_taken_as_resolved": "17%"}}}, "atoms_in_the_cell": {"Al": 20, "Na": 8, "O": 59, "P": 10}, "density_g_per_cm3": 2.573, "youngs_modulus_gpa": 69.061, "mean_coordination": 4.395, "mean_bond_length_angstrom": 1.873, "formation_energy_ev_per_atom": -2.846, "bulk_modulus_gpa": 50.001, "shear_modulus_gpa": 27.194, "failures": [], "structure_from_the_learned_potential": {"cubic_cell_side_angstrom": 10.832, "positions_angstrom": {"Al": [[2.081, 5.185, 10.07], [8.063, 6.214, 2.223], [10.549, 6.949, 0.773], [7.634, 4.938, 7.691], [4.105, 0.93, 5.468], [0.869, 8.86, 2.894], [1.86, 5.023, 1.831], [4.068, 8.484, 8.852], [2.74, 5.13, 6.381], [1.171, 2.551, 8.774], [2.024, 8.617, 10.752], [0.073, 6.109, 3.676], [2.22, 0.945, 3.164], [3.032, 7.003, 3.773], [9.3, 6.969, 8.712], [6.987, 0.764, 3.659], [7.371, 8.479, 6.889], [7.828, 8.381, 0.186], [0.809, 0.7, 0.231], [3.046, 2.371, 0.258]], "Na": [[10.042, 2.774, 3.459], [4.869, 6.658, 0.94], [5.669, 5.989, 4.876], [10.144, 4.086, 10.081], [8.577, 1.247, 10.457], [3.864, 3.79, 3.943], [5.151, 2.425, 8.741], [2.554, 0.011, 8.322]], "O": [[7.929, 4.408, 2.691], [4.081, 4.736, 7.457], [7.078, 7.26, 1.248], [0.065, 1.806, 9.916], [2.718, 1.957, 9.426], [8.567, 5.15, 0.516], [8.426, 9.78, 1.133], [9.393, 7.595, 10.42], [1.714, 6.355, 7.099], [4.399, 8.196, 3.854], [6.215, 1.648, 2.383], [10.45, 0.298, 1.471], [5.979, 8.268, 5.766], [6.134, 10.085, 4.001], [9.149, 5.244, 8.462], [4.231, 10.021, 5.581], [4.769, 2.14, 0.431], [10.746, 7.837, 7.957], [1.035, 1.724, 4.524], [7.183, 10.067, 7.585], [2.434, 8.612, 7.927], [6.743, 9.249, 9.956], [9.822, 6.63, 2.343], [3.7, 1.501, 3.889], [0.557, 2.141, 7.09], [5.777, 3.799, 5.091], [1.308, 4.267, 8.85], [5.337, 1.746, 6.437], [3.701, 8.344, 10.525], [3.901, 5.468, 9.814], [7.643, 6.735, 3.885], [2.127, 3.591, 5.786], [9.799, 5.925, 5.007], [6.958, 3.215, 0.61], [8.613, 0.487, 3.101], [6.614, 0.868, 9.383], [1.263, 7.442, 3.89], [0.871, 4.651, 3.199], [7.253, 3.261, 7.09], [6.16, 5.063, 8.749], [3.418, 5.859, 4.993], [3.061, 6.216, 2.231], [9.327, 2.824, 1.233], [1.48, 10.161, 10.256], [5.105, 3.967, 2.143], [0.768, 5.581, 0.497], [2.03, 1.448, 1.408], [7.347, 1.816, 5.011], [8.665, 8.043, 5.743], [1.968, 10.099, 3.159], [7.745, 7.476, 8.217], [10.0, 9.281, 3.081], [2.565, 3.998, 0.599], [1.607, 7.038, 9.559], [7.579, 5.794, 6.128], [4.871, 10.014, 8.533], [2.646, 1.2, 6.398], [0.93, 8.189, 1.226], [4.787, 7.07, 8.11]], "P": [[6.383, 10.312, 8.891], [4.747, 5.595, 8.543], [9.364, 10.344, 2.197], [1.387, 7.475, 8.057], [5.682, 2.768, 1.497], [5.187, 9.14, 4.78], [6.439, 2.728, 5.884], [1.542, 2.171, 5.917], [8.269, 3.873, 1.286], [8.451, 6.636, 5.181]]}}, "structure_relaxed_by_dft": {"cubic_cell_side_angstrom": 10.846, "positions_angstrom": {"Al": [[2.092, 5.194, 10.089], [8.079, 6.213, 2.216], [10.57, 6.962, 0.78], [7.644, 4.911, 7.689], [4.102, 0.926, 5.478], [0.874, 8.878, 2.899], [1.866, 5.03, 1.831], [4.074, 8.509, 8.87], [2.751, 5.139, 6.39], [1.177, 2.564, 8.787], [2.027, 8.636, 10.773], [0.072, 6.12, 3.687], [2.22, 0.958, 3.166], [3.035, 7.007, 3.774], [9.315, 6.97, 8.724], [6.98, 0.746, 3.648], [7.377, 8.493, 6.894], [7.835, 8.382, 0.167], [0.803, 0.707, 0.24], [3.051, 2.376, 0.256]], "Na": [[10.055, 2.801, 3.465], [4.875, 6.698, 0.936], [5.673, 5.992, 4.886], [10.161, 4.092, 10.107], [8.605, 1.244, 10.464], [3.869, 3.793, 3.955], [5.124, 2.415, 8.744], [2.537, 0.011, 8.349]], "O": [[7.96, 4.401, 2.702], [4.096, 4.764, 7.464], [7.091, 7.259, 1.237], [0.078, 1.816, 9.932], [2.731, 1.973, 9.432], [8.567, 5.144, 0.524], [8.449, 9.764, 1.124], [9.412, 7.588, 10.437], [1.741, 6.369, 7.12], [4.396, 8.202, 3.871], [6.203, 1.628, 2.377], [10.444, 0.303, 1.458], [5.984, 8.278, 5.772], [6.133, 10.08, 3.997], [9.151, 5.247, 8.469], [4.238, 10.033, 5.585], [4.775, 2.155, 0.427], [10.771, 7.823, 7.978], [1.044, 1.746, 4.535], [7.166, 10.082, 7.583], [2.435, 8.627, 7.948], [6.761, 9.283, 9.965], [9.839, 6.634, 2.346], [3.699, 1.507, 3.9], [0.568, 2.168, 7.097], [5.785, 3.806, 5.099], [1.308, 4.279, 8.87], [5.33, 1.754, 6.441], [3.704, 8.37, 10.546], [3.914, 5.466, 9.826], [7.652, 6.721, 3.886], [2.162, 3.589, 5.805], [9.805, 5.94, 5.009], [6.973, 3.203, 0.633], [8.602, 0.467, 3.082], [6.627, 0.879, 9.378], [1.266, 7.455, 3.892], [0.871, 4.664, 3.202], [7.261, 3.249, 7.079], [6.174, 5.073, 8.745], [3.42, 5.865, 4.994], [3.062, 6.231, 2.227], [9.344, 2.824, 1.23], [1.471, 10.177, 10.282], [5.117, 3.956, 2.158], [0.773, 5.593, 0.499], [2.031, 1.454, 1.409], [7.328, 1.8, 5.003], [8.658, 8.047, 5.74], [1.957, 10.13, 3.167], [7.773, 7.517, 8.237], [10.021, 9.299, 3.072], [2.571, 4.004, 0.601], [1.626, 7.047, 9.581], [7.588, 5.8, 6.142], [4.875, 10.04, 8.557], [2.642, 1.192, 6.407], [0.935, 8.199, 1.233], [4.801, 7.089, 8.15]], "P": [[6.389, 10.336, 8.898], [4.761, 5.608, 8.558], [9.371, 10.351, 2.185], [1.4, 7.479, 8.08], [5.687, 2.761, 1.502], [5.189, 9.147, 4.787], [6.438, 2.722, 5.879], [1.556, 2.181, 5.93], [8.282, 3.867, 1.295], [8.451, 6.637, 5.186]]}}, "run_times": ["melt and quench on the learned potential PET-MAD-S 1.6 (with VASP's single points, to correct its pressure), 6 runs (97 to 102 atoms): 4,701 to 6,848 s each on 4 vCPUs (AMD EPYC, Intel Xeon).", "r²SCAN+rVV10 relaxation in VASP, 6 runs (97 to 102 atoms): 323 to 769 s each on 16 vCPUs (AMD EPYC, Intel Xeon).", "r²SCAN response to a field in VASP, 4 runs (97 to 102 atoms): 477 to 1,477 s each on 16 vCPUs (AMD EPYC, Intel Xeon).", "r²SCAN+rVV10 force constants in VASP, 4 runs (97 to 102 atoms): 817 to 1,182 s each on 16 vCPUs (AMD EPYC, Intel Xeon).", "r²SCAN+rVV10 elastic constants in VASP, 6 runs (97 to 102 atoms): 1,351 to 2,284 s each on 16 vCPUs (AMD EPYC, Intel Xeon).", "HSE06 levels in VASP, 4 runs (97 to 102 atoms): 92 to 124 s each on 16 vCPUs (AMD EPYC, Intel Xeon).", "r²SCAN optical spectrum in VASP, 4 runs (97 to 102 atoms): 557 to 650 s each on 16 vCPUs (AMD EPYC)."]}